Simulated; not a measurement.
{"formula": "ZnPdO3", "space_group": "R-3", "property": "Bader charges", "method": {"name": "r²SCAN, with Bader's analysis of the density", "program": "our DFT code", "known_error": "In our tests on over 100 crystals, our DFT code's and VASP's mean charges of an element differed by 0.01 e in the median, and by about 0.3 e at most, in perchlorates, where our DFT code's match a calculation with all the electrons."}, "notes": ["A Bader charge is not an oxidation state: in a salt it's usually smaller, and in an alloy it also counts how the atoms share the space.", "Our own script averages the atoms' charges, and gives any maximum of the density on a bond between two like atoms of a non-metal or metalloid to those atoms.", "The remaining notes are on the crystal's structure and ground state.", "The gap of an oxide of Zn, Cd, In or tetravalent Sn in r²SCAN is often half the real one."], "structure": {"cell": {"a": 5.153, "c": 13.815}, "sites": [["Zn", "6c", 0, 0, 0.1328], ["Pd", "6c", 0, 0, 0.3409], ["O", "18f", 0.0143, 0.3118, 0.2519]], "relaxed_in": "r²SCAN", "starting_structure": "a calculated one from the Open Quantum Materials Database"}, "values": {"mean_charges_e": {"Zn": 1.39, "Pd": 1.5, "O": -0.96}, "mean_basin_volumes_Å3": {"Zn": 9.1, "Pd": 10.9, "O": 11.0}}, "ground_state": {"method": "r²SCAN", "program": "our DFT code", "energy_above_hull_meV_per_atom": 27, "magnetic_order": "none"}, "run_times": {"this_property": ["Our DFT code, r²SCAN single point with Bader charges (10 atoms, 7×7×7 k-mesh): 16 s on 4 vCPUs (AMD EPYC)."]}}